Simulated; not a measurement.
{"formula": "AlN", "space_group": "P6_3mc", "property": "point defect", "of": {"defect": "interstitial Ti"}, "method": {"name": "r²SCAN supercell at one k-point, searched from several starting structures in PBEsol, relaxed in VASP, given its energies by single points in our DFT code, corrected for its size, and set against HSE06's band edges, with VASP's changes of energy in a larger supercell of 156 atoms", "program": "VASP 6.6.1 for the supercells' structures, with our DFT code for their energies, our DFT code for the band edges and the permittivity, and pydefect 0.10.1 for the correction", "known_error": "Twenty-nine levels of Ti to Cu, nearly all in tetrahedral semiconductors, were 0.2 eV from measured ones on average, but both in gaps of over 3.5 eV were 0.8 too high; formation energies were 0.5 eV off for Schottky and Frenkel pairs, nearly all in halides, and a like calculation of neutral oxygen vacancies was 0.8 eV off; those tests had no larger supercell. All those tests but the oxygen vacancies' had VASP's energies for the supercells, and not our DFT code's. The cells weren't relaxed again in our DFT code, which would usually change the energies only slightly. A capture's relaxation and emission peak are more sensitive to that."}, "notes": ["Charges from +4 to −2 were calculated, in a supercell of 64 atoms whose images lie 9.6 Å apart. There, at one mean-value k-point, away from Γ, VASP relaxed 23 defect structures with PBEsol, and then, with r²SCAN, the best at each charge that the defect held. A relaxation stops, often at its first step in the second functional, once it is predicted to gain under 4 meV more in the first or 8 meV in the second, and that gain is counted. One that runs out of steps may have up to 50 meV left. The size correction (after Kumagai and Oba) uses a static permittivity of 7.7 to 9.1 by axis.", "Where Ti has a partly filled d or f shell, its levels are less sure, since r²SCAN misplaces such a shell.", "The remaining notes are on the crystal's structure and ground state.", "The gap in r²SCAN is typically 20 to 30% too narrow, by our tests."], "caution": "Some of these results are doubtful; see the notes after them.", "structure": {"cell": {"a": 3.107, "c": 4.979}, "sites": [["Al", "2b", "1/3", "2/3", 0], ["N", "2b", "1/3", "2/3", 0.3816]], "relaxed_in": "r²SCAN", "starting_structure": "a measured one from the Crystallography Open Database"}, "values": {"host_band_gap_eV": 5.6, "stable_charges": [4, 3, 2, 1, 0], "transition_levels": [{"charges": "+4/+3", "above_valence_band_eV": 1.06, "below_conduction_band_eV": 4.54}, {"charges": "+3/+2", "above_valence_band_eV": 2.36, "below_conduction_band_eV": 3.24}, {"charges": "+2/+1", "above_valence_band_eV": 3.96, "below_conduction_band_eV": 1.64}, {"charges": "+1/0", "above_valence_band_eV": 4.71, "below_conduction_band_eV": 0.89}], "formation_energy_with_fermi_level_at_valence_band_top_eV": {"+4": -2.31, "+3": -1.26, "+2": 1.1, "+1": 5.06, "0": 9.77, "-1": 15.51, "-2": 21.94}, "formation_energy_with_fermi_level_in_mid_gap_eV": 6.7, "growth_for_these_energies": {"favours_the_defect": "most", "chemical_potentials_from_elements_at_0_K_eV": {"Ti": -0.97}, "in_equilibrium_with": ["solid TiAl₃", "solid AlTi₄N₃ from the Materials Project"]}, "unpaired_electrons": {"+4": 0, "+3": 1, "+2": 2, "+1": 3, "0": 2}, "capture_of_a_carrier": {"charge_before": 3, "captures": "electron", "zero_phonon_line_eV": 3.24, "relaxation_energy_eV": 0.75, "mean_phonon_energy_meV": null, "huang_rhys_factor": null, "classical_barrier_to_nonradiative_capture_eV": null, "emission_peak_if_radiative_eV": 2.49, "emission_width_at_300_K_eV": 0.63}}, "ground_state": {"method": "r²SCAN", "program": "our DFT code", "energy_above_hull_meV_per_atom": 0, "magnetic_order": "none"}, "notes_on_the_results": {"notes": ["Aligned by the mean electrostatic potential, HSE06's valence-band top lies 0.67 eV below r²SCAN's, and its conduction-band bottom 0.02 eV above r²SCAN's, whose gap is 4.91 eV with the supercell's settings. Unless it is said below, a deep level stays put while those edges move, so its depth changes by that edge's shift.", "The formation energies and levels are from single points in our DFT code with r²SCAN, at the same k-point, on the structures that VASP relaxed: the perfect cell's and the defect's at charges of +4, +3, +2, +1, 0, −1 and −2. The elements' energies are our DFT code's too, as the chemical potentials are. The structures, the spins, the orbitals that decide which states count, the changes in the larger supercell and the relaxation that follows a capture are VASP's. So are r²SCAN's own gap and band edges above.", "With r²SCAN, VASP also relaxed the states that are stable or nearly so in a larger supercell, of 156 atoms whose images lie 12.3 Å apart, and corrected them likewise. That changed their energies by −0.29 eV at +4, −0.15 eV at +3, −0.09 eV at +2, +0.04 eV at +1, −0.05 eV at 0 and −0.04 eV at −1. The results include those changes, while the structures, the relaxation that follows a capture and any other state's energy are the first cell's. Counting from the valence-band top, the first cell alone gave (+4/+3) at 0.92 eV; (+3/+2) at 2.30 eV; (+2/+1) at 3.84 eV; (+1/0) at 4.79 eV. A still larger cell might move (+4/+3) and (+2/+1) by up to as much again, either way.", "No negative state was found to be stable in the gap (though the crossing (0/−1) lies only 0.14 eV inside the conduction band).", "At a charge of +4, it has 5 N at 1.83 to 2.22 Å, and one Al atom has moved 0.9 Å away from it. At a charge of +3, with one unpaired electron and 89% of the atoms' spin on one Ti, it has 5 N at 1.85 to 2.20 Å, and one Al atom has moved 0.9 Å away from it. At a charge of +2, with two unpaired electrons and 90% of the atoms' spin on one Ti, it has 6 N at 2.01 to 2.45 Å and 3 Al at 2.33 to 2.40 Å, and one Al atom has moved 0.9 Å away from it. At a charge of +1, with three unpaired electrons and 88% of the atoms' spin on one Ti, it has 6 N at 2.16 to 2.44 Å and 5 Al at 2.31 to 2.53 Å, and one Al atom has moved 0.8 Å away from it. At a charge of 0, with two unpaired electrons and 89% of the atoms' spin on one Ti, it has 6 N at 2.15 to 2.34 Å and 6 Al at 2.28 to 2.37 Å.", "From its element at 0 K, whatever else that would form, it costs 0.97 eV less.", "At a charge of +3 the defect can capture an electron from the conduction-band bottom, which frees 3.24 eV. The atoms then move, and give 0.75 eV to phonons, so the emission peaks at 2.49 eV. Of that relaxation, 0.23 eV is the correction for the cell's size, mostly for the ions' polarisation beyond it. The motion and its forces are only those within the cell. By the forces that set off that motion, the phonons' mean energy is 89 meV, and so the Huang–Rhys factor is 8.5. That makes the band 0.61 eV wide at half its height in the cold, and 0.63 eV at 300 K. The two states' parabolas cross 2.1 eV up, which is the classical barrier to capture without light. Any error in HSE06's gap passes into these energies. The atoms' path between the two charges isn't known, so the phonons' energy, the Huang–Rhys factor and the barrier can't be trusted. This isn't the light of a transition within Ti's own d or f shells, which wasn't calculated. In our tests in GaN, this method's emission peaks were 0.15 to 0.9 eV too low.", "N₂ is taken as no richer than at 1000 K and 1 bar, and all else is at 0 K. With the Fermi level less than 0.58 eV above the valence-band top its energy is below zero, so it would form until it had pushed the Fermi level back.", "The size correction reaches 5.0 eV in the first supercell, so the energy at a charge of +4 and +3 is less sure. Each charge's spin was chosen at a k-point that splits degenerate levels, and in PBEsol unless another came close there, so a higher one may be the true one. Only its likeliest places were calculated, so a lower one may have been missed. Only the nearest neighbours are listed, so longer bonds may be left out. HSE06 often makes so wide a gap too narrow, by a few tenths of an eV or, in the widest, by over 2 eV, so levels may lie further from one edge or both than is given, and one just inside the true gap may be missed. The edges' error also passes into the formation energies of charged states, and of those with a shallow or localised carrier.", "The remaining notes are on the crystal's structure and ground state.", "Only estimates put some other structures of this formula higher, so one may still be lower. They rest partly on a stored DFT result in our DFT code's r²SCAN, and partly on structures that a learned potential relaxed, and DFT didn't."]}, "run_times": {"this_property": ["Our DFT code, r²SCAN single point, 9 runs: from 4 s (4 atoms, 320 k-points) to 24 s (65 atoms, 1 k-point, spin-polarised, charged cell) on 4 vCPUs, summing to 2.4 min.", "Our DFT code, HSE06 single point (4 atoms, 144 k-points): 3 s on 16 vCPUs (AMD EPYC).", "Our DFT code, r²SCAN single point with band energies (4 atoms, 600 k-points, bands at 4 k-points): 4 s on 4 vCPUs (AMD EPYC).", "Our DFT code, r²SCAN DFPT Γ-point phonons, permittivity and Born charges with their ground state (4 atoms, 320 k-points, further k-points of its own for the field's response): 8 s on 4 vCPUs (Intel Xeon).", "pydefect, finite-size charge corrections, 32 runs: 2 to 3 s each on 4 vCPUs (AMD EPYC), summing to 78 s.", "Its runs, timed or not, include those on the perfect crystal, and any on an element, but not those behind its hull of competing phases."]}}